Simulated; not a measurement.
{"formula": "Mg3GaBi2", "space_group": "C2/m", "property": "orbital make-up of the electronic states", "method": {"name": "r²SCAN+rVV10, with Löwdin's projections of the states", "program": "our DFT code", "known_error": "In our tests on 61 crystals, our DFT code and VASP agreed within 0.05 eV on a centre and 1 point on a share nine times in ten, but another choice of orbitals often changes a share by 10 to 60% of itself, and typically moves a centre by 0.1 eV, or by 0.3 for an early metal's d and 0.7 for a metal's p."}, "notes": ["Our DFT code projects the states on free atoms' orbitals, made orthogonal by Löwdin's method, and our own script averages over energy, so counts and shares are approximate.", "A shell's centre is the mean energy of the middle 80% of its filled states, over all its element's atoms, and its marks are the means around their 10% and 90% points. Its count includes its share of the bonds, so a formally empty shell has one too.", "Energies are from the Fermi level, and states are counted down to −17 eV. A shell may have gaps between its marks, so its centre is a mean and needn't be a level. Weight in a distant band can pull a mark far out, and the centre too.", "Densities of states are of both spins, and are converged to about 5%, except beside narrow peaks and in dips. Those at the Fermi level are averaged over about 0.1 eV, so beside a steep edge they take in its tail.", "The rest of the states lies in shells that aren't named, such as most elements' outer s, or in no orbital, as between the atoms. Most metals' empty p shells aren't projected on, so their neighbours' counts and shares take in part of that weight.", "These states are calculated without spin–orbit coupling, which would split Bi 6p."], "values": {"filled_shells": {"Ga 4s": {"electrons_per_atom": 1.7, "centre_eV": -5.42, "lower_mark_eV": -8.0, "upper_mark_eV": -0.9}, "Ga 4p": {"electrons_per_atom": 2.5, "centre_eV": null, "lower_mark_eV": null, "upper_mark_eV": -0.8}, "Bi 6s": {"electrons_per_atom": 1.9, "centre_eV": -11.01, "lower_mark_eV": -11.8, "upper_mark_eV": -6.7}, "Bi 6p": {"electrons_per_atom": 4.3, "centre_eV": -2.58, "lower_mark_eV": -5.3, "upper_mark_eV": -0.6}}, "states_at_the_fermi_level_per_eV_per_atom": 0.28, "mean_states_per_eV_per_atom_in_ranges_from_the_fermi_level": {"−1.5 to 0 eV": 0.43, "−0.3 to 0 eV": 0.34, "0 to 0.3 eV": 0.22, "0 to 1.5 eV": 0.28}, "shares_at_the_fermi_level_percent": {"Bi 6p": 55, "Ga 4p": 14, "Ga 4s": 11, "Bi 6s": 1, "the rest": 19}, "states_at_the_fermi_level_per_eV_per_atom_of_its_element": {"Ga 4s": 0.19, "Ga 4p": 0.23, "Bi 6s": 0.008, "Bi 6p": 0.46}}, "structure": {"cell": {"a": 15.663, "b": 4.476, "c": 4.204, "beta": 100.03}, "sites": [["Mg", "2a", 0, 0, 0], ["Mg", "4i", 0.3474, 0, 0.8554], ["Ga", "2d", 0, 0.5, 0.5], ["Bi", "4i", 0.1511, 0, 0.6501]], "relaxed_in": "r²SCAN+rVV10", "starting_structure": "a calculated one from the Alexandria database"}, "ground_state": {"method": "r²SCAN+rVV10", "program": "our DFT code", "energy_above_hull_meV_per_atom": 113, "magnetic_order": "none"}, "notes_on_the_results": {"notes": ["Part of Ga 4p lies far down, among the s bands, which pull its lower mark down to −8.4 eV, and can pull its centre too, which comes out at −3.06 eV, so neither is given as a value.", "Within 1.5 eV of the Fermi level the density of states, per eV and atom and averaged over about 0.1 eV, is highest (0.50) at the upper end of that range. Within 1.5 eV of the Fermi level it is lowest (0.19) at +0.55 eV."]}, "run_times": {"this_property": ["Our DFT code, r²SCAN+rVV10 single point with density of states (6 atoms, 576 k-points, 3,600-point k-mesh for the density of states): 47 s on 16 vCPUs (Intel Xeon)."]}}